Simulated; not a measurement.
{"formula": "Ba3Sr3As4P2", "space_group": "P-62m", "property": "orbital make-up of the electronic states", "method": {"name": "r²SCAN+rVV10, with Löwdin's projections of the states", "program": "our DFT code", "known_error": "In our tests on 61 crystals, our DFT code and VASP agreed within 0.05 eV on a centre and 1 point on a share nine times in ten, but another choice of orbitals often changes a share by 10 to 60% of itself, and typically moves a centre by 0.1 eV, or by 0.3 for an early metal's d and 0.7 for a metal's p."}, "notes": ["Our DFT code projects the states on free atoms' orbitals, made orthogonal by Löwdin's method, and our own script averages over energy, so counts and shares are approximate.", "A shell's centre is the mean energy of the middle 80% of its filled states, over all its element's atoms, and its marks are the means around their 10% and 90% points. Its count includes its share of the bonds, so a formally empty shell has one too.", "Energies are from the valence-band top, and states are counted down to −17 eV. A shell may have gaps between its marks, so its centre is a mean and needn't be a level. Weight in a distant band can pull a mark far out, and the centre too.", "The shares of the highest filled and the lowest empty state are means over any states that are degenerate with them. Those within 0.3 eV can differ, since a flatter band nearby can outweigh that state.", "The rest of the states lies in shells that aren't named, such as most elements' outer s, or in no orbital, as between the atoms. Most metals' empty p shells aren't projected on, so their neighbours' counts and shares take in part of that weight.", "The empty d shells of Ba and Sr are projected on for the shares, and not for the counts.", "The d shells of Ba and Sr are wide enough to take in part of the neighbours' states, so their weight in the filled states can be too high.", "These states are calculated without spin–orbit coupling, which would split Ba 5p."], "caution": "The crystal's structure or ground state is in some doubt; see the notes after the results.", "values": {"filled_shells": {"Ba 5p": {"electrons_per_atom": 6.0, "centre_eV": -13.0, "lower_mark_eV": -13.4, "upper_mark_eV": -11.9}, "As 4s": {"electrons_per_atom": 1.8, "centre_eV": -9.62, "lower_mark_eV": -11.7, "upper_mark_eV": -8.2}, "As 4p": {"electrons_per_atom": 4.4, "centre_eV": -1.62, "lower_mark_eV": -3.8, "upper_mark_eV": -0.5}, "P 3p": {"electrons_per_atom": 4.5, "centre_eV": -1.94, "lower_mark_eV": -4.8, "upper_mark_eV": -0.3}}, "shares_within_0.3_eV_of_the_valence_band_top_percent": {"P 3p": 45, "As 4p": 29, "Sr 4d": 13, "Ba 5d": 9, "the rest": 4}, "shares_within_0.3_eV_of_the_conduction_band_bottom_percent": {"As 4p": 46, "Sr 4d": 28, "As 4s": 15, "Ba 5d": 1, "the rest": 10}, "shares_of_the_highest_filled_state_percent": {"As 4p": 43, "P 3p": 37, "Sr 4d": 9, "Ba 5d": 9, "the rest": 2}, "shares_of_the_lowest_empty_state_percent": {"As 4p": 41, "Sr 4d": 29, "As 4s": 17, "Ba 5d": 1, "the rest": 13}}, "structure": {"cell": {"a": 8.448, "c": 6.269}, "sites": [["Ba", "3f", 0.3005, 0, 0], ["Sr", "3g", 0.6506, 0, 0.5], ["As", "4h", "1/3", "2/3", 0.2084], ["P", "2e", 0, 0, 0.3221]], "relaxed_in": "r²SCAN+rVV10", "starting_structure": "a calculated one from the Open Quantum Materials Database"}, "ground_state": {"method": "r²SCAN+rVV10", "program": "our DFT code", "energy_above_hull_meV_per_atom": 39, "magnetic_order": "none"}, "notes_on_the_results": {"notes": ["The highest energy at which Ba 5p holds most of the states is −12.78 eV, and the next band begins 1.35 eV above that.", "The remaining notes are on the crystal's structure and ground state.", "In r²SCAN+rVV10, a gap as narrow as this crystal's is often half the real one, or less."]}, "run_times": {"this_property": ["Our DFT code, r²SCAN+rVV10 single point with density of states, 2 runs (12 atoms, 80 k-points, 576-point k-mesh for the density of states): 31 to 39 s each on 16 vCPUs (AMD EPYC).", "Of these, the runs added for the analysis of the shells (methods run: r²SCAN+rVV10) used 10 vCPU-minutes.", "Of these, the runs added for the analysis of the band edges (methods run: r²SCAN+rVV10) used 8.3 vCPU-minutes.", "A calculation may also rest on runs that weren't added for it."]}}